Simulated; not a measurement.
{"formula": "LaGd2Mg3CdIn2", "space_group": "Amm2", "property": "magnetic ground state among collinear orders", "method": {"name": "r²SCAN", "program": "dft", "known_error": "On compounds whose moments are Gd's in our tests, it told rightly whether a magnet has a net moment or is an antiferromagnet in 74 of 88, and gave a net moment to 14 of the 68 antiferromagnets. Its competing phases and elements may have used any of our builds. Put on one zero, their energies agreed within 0.13 meV per atom in nine of ten, but about one magnetic run in fifty ended in another state."}, "notes": ["The moments are spins alone, and a site's is that within a sphere whose radius is about 0.4 of its atom's shortest bond.", "r²SCAN can choose the wrong magnetic order in a metal."], "caution": "Some of these results are doubtful; see the notes after them.", "values": {"magnetic_order": "antiferromagnetic", "kind_of_order_is_decided_in_this_method": true, "net_moment_μB_per_formula_unit": 0.0, "site_moments_μB": {"La": [0.03, -0.03], "Gd": [7.26, -7.26]}, "list_of_orders": [{"order": "the ground state's order (spins opposed in all of the Gd–Gd pairs at 3.91 Å, none at 4.75 Å and none at 5.70 Å)", "energy_meV_per_magnetic_atom": -30}, {"order": "spins opposed in all of the Gd–Gd pairs at 3.91 Å, none at 4.75 Å and all at 5.70 Å", "energy_meV_per_magnetic_atom": -30}, {"order": "spins opposed in none of the Gd–Gd pairs at 3.91 Å, none at 4.75 Å and all at 5.70 Å", "energy_meV_per_magnetic_atom": -28}, {"order": "spins opposed in half of the Gd–Gd pairs at 3.91 Å, none at 4.75 Å and all at 5.70 Å", "energy_meV_per_magnetic_atom": -26}, {"order": "parallel spins", "energy_meV_per_magnetic_atom": 0}]}, "structure": {"cell": {"a": 4.733, "b": 13.386, "c": 7.588}, "sites": [["La", "2a", 0, 0, 0], ["Gd", "4d", 0, 0.2123, 0.3661], ["Mg", "2b", 0.5, 0, 0.3358], ["Mg", "4e", 0.5, 0.1199, 0.6937], ["Cd", "2a", 0, 0, 0.5639], ["In", "4e", 0.5, 0.1705, 0.0782]], "relaxed_in": "r²SCAN", "starting_structure": "a calculated one from the Open Quantum Materials Database"}, "ground_state": {"method": "r²SCAN", "program": "dft", "energy_above_hull_meV_per_atom": 0}, "notes_on_the_results": {"notes": ["By their coarse meshes of k-points, the list's energies can be several meV off.", "Spins are opposed in all of the Gd–Gd pairs at 3.93 Å and in none at 4.73 Å. The spins form alternating (001) layers, 3.8 Å apart.", "This is the lowest state found from 12 collinear starts. The list's distances and energies, per Gd, are from rougher runs with fewer k-points, on the structure relaxed from parallel spins. With the two compared states relaxed and with the full k-points, this state lies 30 meV per Gd below parallel spins. The list leaves out further states, from −18.6 up."]}}